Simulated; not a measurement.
{"formula": "MnCo5", "space_group": "P-62m", "property": "magnetic moments under pressure", "method": {"name": "r²SCAN, from cells of slightly less and more volume with the shape and atoms relaxed, at 0 K", "program": "dft", "known_error": "In our tests of r²SCAN on three strongly magnetic metals, the net moment's fall with pressure was within 12% of the measured one in two of them, but three times too small in YFe₂, and in 29 crystals whose d ln m/d ln V was 1 or more, another meta-GGA found no magnetic order in half, and typically differed by a factor of two in the rest."}, "notes": ["The remaining notes are on the crystal's structure and ground state.", "r²SCAN puts the magnetic metals Cr, Fe and Co too low in energy beside many of their compounds, so one that has been made can seem unstable, most of all where that element is among its competing phases.", "r²SCAN can give a metal moments that are too large, or that the real one lacks, and can choose the wrong order."], "caution": "Some of these results are doubtful; see the notes after them.", "values": {"log_moment_slope_with_log_volume": 0.48, "hydrostatic_bulk_modulus_GPa": 195}, "structure": {"cell": {"a": 4.308, "c": 4.198}, "sites": [["Mn", "1a", 0, 0, 0], ["Co", "2c", "1/3", "2/3", 0], ["Co", "3g", 0.336, 0, 0.5]], "relaxed_in": "r²SCAN", "starting_structure": "a calculated one from the Alexandria database"}, "ground_state": {"method": "r²SCAN", "program": "dft", "energy_above_hull_meV_per_atom": 160, "magnetic_order": "ferromagnetic"}, "notes_on_the_results": {"notes": ["With 2% less and more volume (steps of 0.02 in ln V), and the shape and atoms relaxed, in the same magnetic order, the pressure changes by +4.01 and −3.77 GPa, which is a bulk modulus of 195 GPa. Each 1% of volume changes a by 0.29% and c by 0.41%.", "The integral of the spin density's size, which is 2.35 μB per atom, changes by −1.04% when squeezed and by +0.87% when stretched, so d ln m/d ln V is 0.48. The net moment changes by −0.111 and +0.084 μB per formula unit.", "A small strain leads to a lower energy, so the structure may be unstable, and these results are for it with its symmetry kept."]}, "run_times": {"this_property": ["r²SCAN relaxation in a fixed cell, 7 runs (6 atoms, 12×12×12 k-mesh, spin-polarised, 3 steps): 19 to 51 s each on 16 vCPUs, summing to 3.1 min."]}}